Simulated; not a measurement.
{"formula": "Ca2NdBiO6", "space_group": "R3", "property": "refractive index and optical absorption", "method": {"name": "r²SCAN by independent particles, moved to HSE06's gap, without excitons, local fields, phonons or spin–orbit coupling", "program": "our DFT code", "known_error": "We have no test with 4f electrons held in the core, and in our tests on 54 other crystals with direct gaps over 1.2 eV, it missed the refractive index measured below the gap by 3% on average."}, "notes": ["If p, d or f levels of Bi form a band edge, spin–orbit coupling mixes them, which can brighten a weak or forbidden transition, though not one that parity forbids. The 4f electrons of Nd are held in the core, so every transition from or to them is missing, and the real crystal can absorb light below these onsets.", "The onsets share the error of HSE06's gap. In our tests on six semiconductors with 4f electrons in the core, HSE06's gap was narrower than the measured one, mostly an edge of absorption, by 0.35 eV on average and by up to 0.6.", "Coordinates of k are in the reciprocal axes of the conventional cell.", "The remaining notes are on the crystal's structure and ground state.", "Nd is calculated as trivalent, with its 4f electrons held in the core, so their moment and levels are left out. Its PAW file is pslibrary's, regenerated with an added f projector that was set by agreement with VASP.", "The gap in r²SCAN is usually too narrow, but the 4f levels that are left out, above all Pr's and Tb's, can really lie inside a wide gap, and make the real one narrower still.", "The ground state's values with spin–orbit coupling are our DFT code's without it, plus the changes that VASP finds in r²SCAN, since our DFT code can't add it with our PAW files that hold 4f electrons in the core."], "structure": {"cell": {"a": 5.84, "c": 15.187}, "sites": [["Ca", "3a", 0, 0, 0], ["Ca", "3a", 0, 0, 0.4955], ["Nd", "3a", 0, 0, 0.2196], ["Bi", "3a", 0, 0, 0.7093], ["O", "9b", 0.0483, 0.3367, 0.7766], ["O", "9b", 0.0617, 0.6794, 0.2838]], "relaxed_in": "r²SCAN", "starting_structure": "a calculated one from the Alexandria database"}, "values": {"refractive_index_at_long_wavelengths": 2.0, "electronic_permittivity": 3.98, "refractive_index_at_589_nm": 2.06, "refractive_index_at_589_nm_by_polarisation": {"across c": 2.08, "along c": 2.03}, "birefringence_at_long_wavelengths": 0.044, "birefringence_at_589_nm": 0.048, "abbe_number": 19, "onset_of_direct_absorption_at_1_per_μm_eV": 3.9, "onset_above_band_gap_eV": 0.23, "onset_of_direct_absorption_at_10_per_μm_eV": 4.0, "direct_absorption_at_589_nm_per_μm": 0, "efficiency_of_an_ideal_solar_cell_0.5_μm_thick_by_direct_absorption_percent": 0.1}, "ground_state": {"method": "r²SCAN", "program": "our DFT code", "energy_above_hull_meV_per_atom": 25, "magnetic_order_without_4f_moments": "none"}, "notes_on_the_results": {"notes": ["Every transition is moved up by 1.02 eV, which makes the least direct gap 3.89 eV, as in HSE06. The band gap in HSE06 is 3.66 eV, and without phonons nothing is absorbed between the two.", "The transition across r²SCAN's least direct gap, at the zone-boundary point k = (0, 0.5, 1), is weak: its Kane energy 2|p|²/m is 0.14 eV, as a mean over polarisations (0.21 across c and 0.01 along c). The first transition at that point whose mean Kane energy is 1 eV or more lies 2.82 eV higher.", "The polarisations' onsets lie close together: their spread, from where one reaches 1 per μm to where all do, is 0.03 eV.", "Up to 11 eV, the mean ε₂, smoothed by 0.1 eV, has peaks of 4.2 at 4.3 eV, 5.9 at 7.5 eV, 4.6 at 8.4 eV and 4.5 at 9.2 eV."]}, "run_times": {"this_property": ["Our DFT code, HSE06 single point with band energies (10 atoms, 4×4×4 k-mesh, bands at 1 k-point): 52 s on 16 vCPUs (Intel Xeon).", "Our DFT code, r²SCAN single point with independent-particle optics (10 atoms, 5×5×5 k-mesh, 88 bands, k·p interpolation between the k-points): 48 s on 4 vCPUs (Intel Xeon).", "Our DFT code, r²SCAN single point with independent-particle optics (10 atoms, 5×5×5 k-mesh, 1 k-point for the optics, 32 empty bands): 17 s on 4 vCPUs (Intel Xeon).", "Together these used 18 vCPU-minutes."]}}